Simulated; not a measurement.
{"formula": "La3Ni6Ga2", "space_group": "Im-3m", "property": "orbital make-up of the electronic states", "method": {"name": "r²SCAN, with Löwdin's projections of the states", "program": "our DFT code", "known_error": "In our tests on 61 crystals, our DFT code and VASP agreed within 0.05 eV on a centre and 1 point on a share nine times in ten, but another choice of orbitals often changes a share by 10 to 60% of itself, and typically moves a centre by 0.1 eV, or by 0.3 for an early metal's d and 0.7 for a metal's p."}, "notes": ["Our DFT code projects the states on free atoms' orbitals, made orthogonal by Löwdin's method, and our own script averages over energy, so counts and shares are approximate.", "A shell's centre is the mean energy of the middle 80% of its filled states, over all its element's atoms, and its marks are the means around their 10% and 90% points. Its count includes its share of the bonds, so a formally empty shell has one too.", "Energies are from the Fermi level, and states are counted down to −12 eV, or −17 for La 5d, Ga 4s and Ga 4p. A shell may have gaps between its marks, so its centre is a mean and needn't be a level. Weight in a distant band can pull a mark far out, and the centre too.", "Densities of states are of both spins, and are converged to about 5%, except beside narrow peaks and in dips. Those at the Fermi level are averaged over about 0.1 eV, so beside a steep edge they take in its tail.", "The rest of the states lies in shells that aren't named, such as most elements' outer s, or in no orbital, as between the atoms. Most metals' empty p shells aren't projected on, so their neighbours' counts and shares take in part of that weight.", "The d shell of La is wide enough to take in part of the neighbours' states, so its weight in the filled states and at the Fermi level can be too high.", "The f shell of La is empty in the free atom, so its count is mixed in from other states, and its weight in the filled states and at the Fermi level depends much on the projection."], "values": {"filled_shells": {"La 5d": {"electrons_per_atom": 2.5, "centre_eV": -2.46, "lower_mark_eV": -5.8, "upper_mark_eV": -0.4}, "La 4f": {"electrons_per_atom": 0.2, "centre_eV": -1.79, "lower_mark_eV": -3.6, "upper_mark_eV": -0.2}, "Ni 3d": {"electrons_per_atom": 8.8, "centre_eV": -1.92, "lower_mark_eV": -3.1, "upper_mark_eV": -1.0}, "Ga 4s": {"electrons_per_atom": 1.2, "centre_eV": -7.0, "lower_mark_eV": -8.0, "upper_mark_eV": -2.9}, "Ga 4p": {"electrons_per_atom": 2.3, "centre_eV": -2.91, "lower_mark_eV": -6.0, "upper_mark_eV": -0.4}}, "states_at_the_fermi_level_per_eV_per_atom": 0.64, "mean_states_per_eV_per_atom_in_ranges_from_the_fermi_level": {"−1.5 to 0 eV": 1.39, "−0.3 to 0 eV": 0.67, "0 to 0.3 eV": 0.63, "0 to 1.5 eV": 0.62}, "shares_at_the_fermi_level_percent": {"Ni 3d": 35, "La 5d": 32, "Ga 4p": 20, "La 4f": 5, "Ga 4s": 1, "the rest": 8}, "states_at_the_fermi_level_per_eV_per_atom_of_its_element": {"La 5d": 0.75, "La 4f": 0.12, "Ni 3d": 0.41, "Ga 4s": 0.035, "Ga 4p": 0.71}}, "structure": {"cell": {"a": 9.081}, "sites": [["La", "12e", 0.2909, 0, 0], ["Ni", "24h", 0, 0.3364, 0.3364], ["Ga", "8c", 0.25, 0.25, 0.25]], "relaxed_in": "r²SCAN", "starting_structure": "a calculated one from the Alexandria database"}, "ground_state": {"method": "r²SCAN", "program": "our DFT code", "energy_above_hull_meV_per_atom": 55, "magnetic_order": "none"}, "notes_on_the_results": {"notes": ["Within 1.5 eV of the Fermi level the density of states, per eV and atom and averaged over about 0.1 eV, is highest (3.14) at −1.30 eV. It stays above half of that from −2.88 to −0.98 eV, which reaches beyond those 1.5 eV. Within 1.5 eV of the Fermi level it is lowest (0.27) at +0.95 eV."]}, "run_times": {"this_property": ["Our DFT code, r²SCAN single point with density of states (22 atoms, 6×6×6 k-mesh, 10×10×10 k-mesh for the density of states): 58 s on 16 vCPUs (Intel Xeon)."]}}